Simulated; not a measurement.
{"formula": "Ga2AsP", "space_group": "P-4m2", "property": "point defect", "of": {"defect": "interstitial H"}, "method": {"name": "r²SCAN supercell at one k-point, searched from several starting structures in PBEsol, corrected for its size, and set against HSE06's band edges", "program": "VASP 6.6.1, with our DFT code for the band edges and the permittivity, and pydefect 0.10.1 for the correction", "known_error": "Hydrogen's levels were 0.07 eV from measured ones on average in eight semiconductors; formation energies were 0.5 eV off for Schottky and Frenkel pairs, nearly all in halides, and a like calculation of neutral oxygen vacancies was 0.8 eV off."}, "notes": ["Charges from +1 to −1 were calculated, in a supercell of 48 atoms whose images lie 10.4 Å apart. There, at one mean-value k-point, away from Γ, VASP relaxed twelve defect structures with PBEsol, and then, with r²SCAN, the best at each charge that the defect held. A relaxation stops, often at its first step in the second functional, once it is predicted to gain under 4 meV more in the first or 8 meV in the second, and that gain is counted. One that runs out of steps may have up to 50 meV left. The size correction (after Kumagai and Oba) uses a static permittivity of 12.3.", "H₂ is taken as no richer than at 1000 K and 1 bar, and all else is at 0 K.", "Only its likeliest places were calculated, so a lower one may have been missed. Only the nearest neighbours are listed, so longer bonds may be left out.", "The remaining notes are on the crystal's structure and ground state.", "The gap in r²SCAN is typically 20 to 30% too narrow, by our tests."], "caution": "Some of these results are doubtful; see the notes after them.", "structure": {"cell": {"a": 3.929, "c": 5.559}, "sites": [["Ga", "2g", 0, 0.5, 0.2585], ["As", "1a", 0, 0, 0], ["P", "1c", 0.5, 0.5, 0.5]], "relaxed_in": "r²SCAN", "starting_structure": "an ordered model of a disordered alloy, made by putting other elements into a structure from the Materials Project or the Crystallography Open Database and relaxing it with the learned potential PET-OMat"}, "values": {"host_band_gap_eV": 1.89, "stable_charges": [1, -1], "transition_levels": [{"charges": "+1/-1", "above_valence_band_eV": 1.04, "below_conduction_band_eV": 0.86}], "formation_energy_with_fermi_level_at_valence_band_top_eV": {"+1": 1.22, "-1": 3.29}, "formation_energy_with_fermi_level_in_mid_gap_eV": 2.16, "growth_for_these_energies": {"favours_the_defect": "most", "chemical_potentials_from_elements_at_0_K_eV": {"H": -0.71}, "in_equilibrium_with": ["H₂ gas at 1000 K and 1 bar"]}}, "ground_state": {"method": "r²SCAN", "program": "our DFT code", "energy_above_hull_meV_per_atom": 8, "magnetic_order": "none"}, "notes_on_the_results": {"notes": ["Aligned by the mean electrostatic potential, HSE06's valence-band top lies 0.20 eV below r²SCAN's, and its conduction-band bottom 0.14 eV above r²SCAN's, whose gap is 1.55 eV with the supercell's settings. Unless it is said below, a deep level stays put while those edges move, so its depth changes by that edge's shift.", "The level (+1/−1) takes more than one electron at once (negative U), and there the charge 0 lies 0.26 eV higher with its electron self-trapped (and its self-interaction taken out).", "At a charge of +1, it has 1 P at 1.39 Å. At a charge of −1, it has 1 Ga at 1.74 Å.", "The following capture's numbers are only for information, and aren't settled, since one of its two states is never stable. At a charge of 0 the defect can capture a hole from the valence-band top, which frees 1.29 eV. The atoms then move, by 2.3 amu^½ Å in mass-weighted distance, and give 0.39 eV to phonons, so the emission peaks at 0.90 eV. Of that relaxation, 0.04 eV is the correction for the cell's size, mostly for the ions' polarisation beyond it. The motion and its forces are only those within the cell. By the forces that set off that motion, the phonons' mean energy is 153 meV, and so the Huang–Rhys factor is 2.6. That makes the band 0.58 eV wide at half its height in the cold, and 0.58 eV at 300 K. The two states' parabolas cross 0.51 eV up, which is the classical barrier to capture without light. Any error in HSE06's gap passes into these energies. This capture is at the level (+1/0), 1.29 eV above the valence-band top and 0.60 eV below the conduction-band bottom. That isn't among the levels above, since the state at a charge of 0 misses being stable by 0.26 eV where it comes nearest. In that state the electron traps itself. 28% of its orbital is on one Ga, with 26% on one P nearby. The Ga's bond to P, of 2.30 Å, hardly changes, and its 2 bonds to As, of 2.38 Å, lengthen by 0.02 Å. The Ga moves 0.24 Å relative to those neighbours. Another bond of 1.39 Å, between one H and one P, lengthens by 0.18 Å.", "With the Fermi level at the valence-band top, the formation energy is 2.51 eV at a charge of 0. By these runs that charge is never stable.", "Another form of this crystal is 4 meV per atom lower, so this one may be unstable to a distortion that this supercell can't hold."]}, "run_times": {"this_property": ["Our DFT code, r²SCAN single point (4 atoms, 96 k-points): 5 s on 4 vCPUs (AMD EPYC).", "Our DFT code, HSE06 single point with band energies (4 atoms, 108 k-points, bands at 1 k-point): 13 s on 16 vCPUs (AMD EPYC).", "Our DFT code, r²SCAN single point with band energies (4 atoms, 216 k-points, bands at 4 k-points): 7 s on 4 vCPUs (AMD EPYC).", "Our DFT code, r²SCAN DFPT Γ-point phonons, permittivity and Born charges with their ground state (4 atoms, 245 k-points, 1,183-point k-mesh for the density and further k-points of its own for the field's response): 41 s on 4 vCPUs (AMD EPYC).", "pydefect, finite-size charge corrections, 16 runs: 2 to 3 s each on 4 vCPUs (AMD EPYC), summing to 35 s.", "Its runs, timed or not, include those on the perfect crystal, and any on an element, but not those behind its hull of competing phases."]}}